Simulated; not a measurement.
{"property": "XPS core-level shifts at a defect", "host": "silicon", "formula": "Si", "space_group": "Fd-3m", "defect": "Al on a site of Si next to an interstitial H", "symbol": "Al_Si–H_i(0)", "charge": 0, "series": ["Core-level shifts of Al in silicon", "Core-level shifts of the host's atoms around a guest on a site of Si next to an interstitial H in silicon"], "method": "Every value is calculated by DFT, and not measured, in the plane-wave PAW program VASP 6.6.1. The cell has 216 sites, on a lattice from r²SCAN in our DFT code, with one mean-value k-point, a cutoff of 320 eV and the PAW files Al_GW, H and Si_GW. The start is the lowest state of this charge in an earlier search of many sites, shapes and spins, in r²SCAN and HSE06. Its relaxation is in the meta-GGA r²SCAN, as a closed shell. That state's bonds, charges and core levels are used to choose at most three atoms, within 5.5 Å of the defect. On that structure, r²SCAN, the screened hybrid HSE06 and the GGA PBEsol give each one's binding energy as the difference of two total energies (ΔSCF), without and with a whole core hole. Its electron leaves the cell, the valence electrons relax, and the atoms and the other core electrons are held. The hole has no spin, and there is no spin–orbit coupling. Such an energy holds a constant of the PAW file, so only its shift is given, from a reference in the same supercell. Our own code aligns each cell with the perfect one by its far atoms' core levels, and takes out the potential of a charged defect's images, as Kumagai and Oba's point charges (Phys. Rev. B 89, 195205) in the crystal's calculated static permittivity. The warm-ups start from neutral atoms' density, which in a charged cell draws a harmless warning from VASP's mixer (BRMIX).", "definitions": "A positive shift is to a higher binding energy. It's that between two peaks of one sample, with one Fermi level, in the limit of few defects. A defect that moves the Fermi level also moves all the peaks together, which isn't counted. A charged defect's own potential is counted, with no screening by free carriers or by a nearby defect of the other sign. The initial-state part is from the Kohn–Sham core level in the ground state, and the screening part is the rest, which is negative where the electrons screen the hole better than at the reference. The final state is the one that an SCF with a closed shell reached, and there are no satellites, widths or intensities. Few atoms lie beside a dilute defect, so a shift doesn't show that its peak could be seen. A small v is a vacancy.", "lab_check": "This method missed its lab check, whose mark was a mean miss of 25%. On 36 shifts of a host's atom with one or two known bonds changed, r²SCAN's mean miss was 0.63 eV, or 56% of the measured shifts' mean size (59% in HSE06 and 52% in PBEsol). Of the 34 that were measured at 0.3 eV or more, it gave 33 the right sign and 1 almost no shift, but it gave the smaller shift of Si–H in silicon the wrong sign. All are lines of O, C, Si, Ge or As, so no metal's line was checked, and none was measured at a lone defect in a bulk crystal. They are of the same bond at a surface, at an interface or in a film, where its strain, screening and charge differ. Our shift was too large in 13 of the 14 where our defect was charged (mostly O–H), and too small in 15 of the 22 where it was neutral. On 6 shifts between two forms of a guest, mostly in heavily doped or implanted samples, r²SCAN's mean miss was 2.55 eV (89%), with every sign right. Most of that miss is from two shifts in SiO₂ between forms of opposite charge, which it made about 2.5 times too large.", "known_error": "In our tests in r²SCAN, a cell about twice as large moved 35 shifts at 16 charged defects by a mean 0.02 eV (1.5% of their mean size) and at most 0.08, and 12 shifts at 6 neutral ones by a mean 0.04 eV (6%) and at most 0.15, at a deep defect in silicon. A cutoff of 600 eV with harder PAW files for the light elements moved 20 shifts by a mean 0.01 eV (0.7%). Like atoms' core levels in the perfect cells differ by up to 0.04 eV, and mostly by under 0.01, so a shift of under 0.1 eV means little. Searching 61 defects again, with three times the random moves, found a lower state at 7 of their 183 stable charges (4%).", "notes": ["H has no core level.", "With one k-point, atoms that should be alike beside a deep defect in silicon can differ in their places and shifts, and the most shifted of them is the one given. ", "In our tests on a few gas molecules, the frozen core of this PAW file for Al put two Al 2p shifts a mean 0.15 eV (12%) off all-electron ΔSCF's in PySCF.", "In our tests on a few gas molecules, the frozen core of this PAW file for Si made Si 2p shifts about 10% larger than all-electron ΔSCF's in PySCF with bonds to F or Cl, and about 20% with bonds to O."], "lines": [{"line": "Al 2p", "atom": "Al1", "which": "the defect's own Al", "neighbours_in_r²SCAN": "1 H at 1.70 Å and 4 Si at 2.38 to 3.07 Å", "against": "the line of Al_Si(-1) in the same crystal", "shift_eV": {"r²SCAN": 1.13, "HSE06": 1.15, "PBEsol": 1.03}, "agreement_between_methods": "The three methods agree on the sign. They span 0.12 eV, or 11% of their mean size.", "parts_in_r²SCAN_eV": {"initial_state": 1.02, "screening": 0.11}, "alignment_and_images_included_in_r²SCAN_eV": 0.22, "reference_sites_in_r²SCAN": [{"neighbours": "4 Si at 2.41 to 2.42 Å"}]}, {"line": "Si 2p", "atom": "Si5", "which": "the Si whose bonds the defect changes most, or one of several such, which is on or near a site of its own, 2.4 Å from the nearest part of the defect", "neighbours_in_r²SCAN": "3 Si at 2.34 to 2.35 Å and 1 Al at 2.38 Å", "against": "the line of Si in the perfect crystal", "shift_eV": {"r²SCAN": -0.46, "HSE06": -0.46, "PBEsol": -0.42}, "agreement_between_methods": "The three methods agree on the sign. They span 0.04 eV, or 9% of their mean size.", "parts_in_r²SCAN_eV": {"initial_state": -0.47, "screening": 0.01}, "alignment_and_images_included_in_r²SCAN_eV": 0.0, "reference_sites_in_r²SCAN": [{"neighbours": "4 Si at 2.36 Å"}]}, {"line": "Si 2p", "atom": "Si3", "which": "of the Si at and around the defect, the one with the largest positive initial-state shift, which is on or near a site of its own, 1.5 Å from the nearest part of the defect", "neighbours_in_r²SCAN": "1 H at 1.52 Å and 3 Si at 2.34 Å", "against": "the line of Si in the perfect crystal", "shift_eV": {"r²SCAN": 0.5, "HSE06": 0.52, "PBEsol": 0.42}, "agreement_between_methods": "The three methods agree on the sign. They span 0.10 eV, or 21% of their mean size.", "parts_in_r²SCAN_eV": {"initial_state": 0.43, "screening": 0.07}, "alignment_and_images_included_in_r²SCAN_eV": 0.0, "reference_sites_in_r²SCAN": [{"neighbours": "4 Si at 2.36 Å"}]}], "structure_in_r²SCAN": {"shape": "One Al lies 0.39 Å from a 4-fold site of Si, with 1 H at 1.70 Å and 4 Si at 2.38 to 3.07 Å. One H lies between the sites, with 1 Si at 1.52 Å and 1 Al at 1.70 Å. Those two atoms are 1.70 Å apart.", "largest_force_eV_per_Å": 0.02, "triplet_above_the_closed_shell_at_this_structure_and_k_point_eV": 1.09, "nearest_and_most_shifted_atoms": {"columns": "atom, x, y and z (Å from the defect's middle), and initial-state shift (eV; Al 2p and Si 2p) from its own site in the perfect crystal, or for one of the defect's own atoms from its reference", "rows": ["Al1 -0.365 0.677 0.365 +1.02", "H2 0.366 -0.677 -0.364 –", "Si3 1.385 -1.148 -1.385 +0.43", "Si4 -1.590 1.865 -1.300 -0.47", "Si5 1.299 1.865 1.589 -0.47", "Si6 -1.600 -0.977 1.599 -0.47", "Si7 2.641 -2.367 0.165 +0.05", "Si8 -0.166 -2.367 -2.641 +0.05", "Si9 2.580 0.473 -2.581 +0.17", "Si10 -2.903 3.177 0.138 -0.03", "Si11 -0.139 3.177 2.902 -0.03", "Si12 1.197 -3.658 1.518 +0.06", "Si13 -1.518 -3.658 -1.198 +0.06", "Si14 -2.923 0.422 2.923 -0.08", "Si15 -0.164 -2.300 2.893 -0.02", "Si16 -2.894 -2.300 0.164 -0.02", "Si17 1.185 1.805 -3.936 +0.06", "Si18 3.927 -0.932 -3.928 +0.11"]}, "references": {"Al_Si(-1)": "One Al lies on a 4-fold site of Si, with 4 Si at 2.41 to 2.42 Å."}, "primitive_cell_Å": ["0.0000 2.7221 -2.7221", "-2.7221 -2.7221 0.0000", "0.0000 2.7221 2.7221"], "supercell_matrix": [[-3, -6, -3], [-3, 0, 3], [-3, 0, -3]], "nearest_image_Å": 16.3}, "run_times": ["r²SCAN relaxation in VASP, with core levels and a triplet's single point, 2 runs (216 to 217 atoms): 602 to 640 s each on 16 vCPUs (AMD EPYC).", "r²SCAN relaxation of the perfect cell in VASP, with core levels and Bader charges (216 atoms): 466 s on 16 vCPUs (AMD EPYC).", "r²SCAN single point in VASP, and its Bader charges in critic2 (216 atoms): 447 s on 16 vCPUs (Intel Xeon).", "r²SCAN single points without a core hole and with each, in VASP, from a semilocal warm-up, 3 runs (216 to 217 atoms): 481 to 1,076 s each on 16 vCPUs (AMD EPYC, Intel Xeon).", "HSE06 single point without a core hole, in VASP, from a semilocal warm-up, 3 runs (216 to 217 atoms): 1,176 to 1,414 s each on 16 vCPUs (AMD EPYC).", "HSE06 single point with a core hole, in VASP, from a semilocal warm-up, 5 runs (216 to 217 atoms): 870 to 1,193 s each on 16 vCPUs (AMD EPYC, Intel Xeon).", "PBEsol single points without a core hole and with each, in VASP, from a semilocal warm-up, 3 runs (216 to 217 atoms): 225 to 431 s each on 16 vCPUs (AMD EPYC).", "PBEsol single point without a core hole, in VASP, from a semilocal warm-up (216 atoms): 156 s on 16 vCPUs (AMD EPYC)."]}